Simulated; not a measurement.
{"formula": "Hf5Zn4Al", "space_group": "P4/mmm", "property": "optical response and colour of a metal", "method": {"name": "r²SCAN", "program": "dft", "known_error": "In our tests on 21 metals, its reflectance near 633 nm missed the measured one by 4 percentage points in the median, but by 19 to 28 in copper, TiN and AuAl₂, and in an earlier test by 38 in VN."}, "notes": ["The spectrum is that of independent particles, without local fields or spin–orbit coupling. The free electrons' damping isn't calculated, but taken as 0.1 eV. The transitions between bands are smeared by 0.1 eV, and their lifetimes, which would smooth peaks and dips, are left out.", "A reflectance is a flat surface's at normal incidence, and the colour is that of its mirror reflection in daylight. They and ε are means over polarisations. The film is free-standing and has that mean ε, and the sunlight is AM1.5G. The sphere is far smaller than the wavelength, and a value for a range is a mean over photon energy.", "The lowest plasmon is taken as the first energy at which ε₁ rises through zero with an ε₂ under 2, or under 5 if that zero is sharp. The strongest peak of energy loss can lie far higher. Over 8 eV ε₁ often grazes zero, so the plasmon can be many eV wide, and another zero could have counted. Its energy hasn't been tested against measurement."], "values": {"unscreened_plasma_energy_of_free_electrons_eV": 2.84, "least_unscreened_plasma_energy_over_polarisations_eV": 1.8, "polarisation_of_plasmon_and_onset": "across c", "lowest_plasmon_eV": 16.29, "interband_onset_eV": null, "reflectance_percent": {"450 nm": 56, "550 nm": 56, "633 nm": 56, "650 nm": 56}, "permittivity_at_633_nm": {"ε1": 4.1, "ε2": 26}, "interband_ε2": {"0.5 eV": 54, "0.75 eV": 33, "1 eV": 24, "1.25 eV": 29, "1.5 eV": 29, "2 eV": 26, "3 eV": 16, "5 eV": 6.8}, "colour_CIELAB": {"L*": 80, "a*": -1, "b*": 0, "C*": 1}, "sunlight_absorbed_by_an_opaque_piece_percent": 44, "daylight_through_a_10_nm_film_percent": 18, "width_of_hyperbolic_range_eV": 0.0, "absorption_of_a_small_sphere_in_water_um2_per_um3": {"400 to 700 nm": 13, "700 to 1350 nm": 4.0}, "mean_interband_ε2_from_800_to_2500_nm": 32}, "structure": {"cell": {"a": 3.241, "c": 16.982}, "sites": [["Hf", "1a", 0, 0, 0], ["Hf", "2g", 0, 0, 0.1964], ["Hf", "2g", 0, 0, 0.3946], ["Zn", "2h", 0.5, 0.5, 0.0979], ["Zn", "2h", 0.5, 0.5, 0.2931], ["Al", "1d", 0.5, 0.5, 0.5]], "relaxed_in": "r²SCAN", "starting_structure": "a calculated one from the Alexandria database"}, "ground_state": {"method": "r²SCAN", "program": "dft", "energy_above_hull_meV_per_atom": 55, "magnetic_order": "none"}, "notes_on_the_results": {"notes": ["The free electrons' plasma energy is 2.84 eV (3.2 across c and 1.8 along c). The plasmon is given for light polarised across c, where the crystal conducts best. That polarisation's ε₁ first rises through zero at 0.73 eV, but with an ε₂ of 34 that is too damped to count as a plasmon. The lowest zero that is sharp, or has little loss, is the plasmon at 16.29 eV.", "For light polarised across c, the ε₂ of the transitions between bands is already over 1 at 0.3 eV, the lowest energy that is looked at, so no onset is given. A clear window, in which it stays under 1 just above the plasmon, is looked for only where the plasmon lies under 5 eV.", "At 633 nm, depending on the polarisation, it reflects 54% across c and 58% along c, a contrast of 4 points.", "The absorption of a small sphere of it in water has no strong, clear peak between 0.5 and 5 eV, but rises to 73 μm² per μm³ by 5 eV. The sphere's plasmon needs ε₁ near −3.5 and a small ε₂.", "From 0.3 eV, the lowest energy that is looked at, to 0.61 eV, ε₁ is negative for one polarisation and positive for another, and that is the widest of several such stretches. But to count as hyperbolic it has to be larger in size than ε₂ in both, and no such range is 0.05 eV wide. Within that stretch it comes nearest at 0.35 eV, where ε is −35 + 64i across c and 38 + 70i along c."]}, "run_times": {"this_property": ["r²SCAN single point with independent-particle optics (10 atoms, 507 k-points, 171 bands, k·p interpolation between the k-points): 3.5 min on 4 vCPUs (Intel Xeon)."]}}